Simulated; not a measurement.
{"formula": "ZrAl5", "space_group": "Cmmm", "property": "relaxed structure and formation energy", "method": {"name": "r²SCAN", "program": "dft", "known_error": "On alloys and other crystals with few anions or none in our tests, it missed measured formation enthalpies by 0.05 eV per atom and volumes by 1.5% on average. Its competing phases and elements may have used any of our builds. Put on one zero, their energies agreed within 0.13 meV per atom in nine of ten, but about one magnetic run in fifty ended in another state."}, "notes": ["A learned potential took the relaxation's first steps, and DFT finished it. No distortion of lower symmetry was looked for, except any that an order of spins or orbitals brings, so the crystal may be unstable against one.", "The hull is built from a list of measured and predicted phases of these elements, in the same method. Most of those were relaxed by a learned potential and then loosely by DFT, which in a few left the potential's cell as it was.", "In our tests the cohesive energies of 22 transition metals missed by 0.4 eV per atom on average, and a compound carries its elements' errors in proportion.", "The states at the Fermi level are averaged over about 0.1 eV.", "A label such as Al1 counts that element's sites, in the structure's order.", "The formation energy is relative to ω-Zr (lower in r²SCAN than its usual form) and fcc Al.", "Our list of phases has no other structure of this formula, so none was compared."], "caution": "Some of these results are doubtful; see the notes after them.", "values": {"formation_energy_eV_per_atom": -0.263, "energy_above_hull_meV_per_atom": 87, "cohesive_energy_eV_per_atom": 4.2, "band_gap_eV": 0.0, "states_at_fermi_level_per_eV_per_atom": 0.55, "unenhanced_sommerfeld_coefficient_mJ_per_K2_per_mol_of_atoms": 1.29, "density_g_per_cm3": 3.71, "volume_Å3_per_atom": 16.87, "magnetic_order": "none", "dimensions_of_bonding": 3, "is_polar": false, "nearest_neighbours_Å": {"Al–Al": 2.83, "Zr–Al": 2.83}, "neighbours": {"Zr": "12 Al (4 at 2.83, 4 at 2.93 and 4 at 2.94 Å) [cuboctahedron]", "Al1": "4 Zr at 2.83 Å and 8 Al (4 at 2.89 and 4 at 2.98 Å) [cuboctahedron]", "Al2": "10 Al (6 at 2.83, 2 at 2.89 and 2 at 2.92 Å) and 2 Zr at 2.93 Å [cuboctahedron]", "Al3": "10 Al (8 at 2.83 and 2 at 2.98 Å) and 2 Zr at 2.94 Å [cuboctahedron]"}, "shortest_distances_of_other_pairs_Å": {"Zr–Zr": 3.94}, "lowest_mixture_of_other_formulas": [{"formula": "ZrAl3", "space_group": "I4/mmm", "share_of_atoms": 0.667, "formation_energy_eV_per_atom": -0.525, "structure_is_from": "the Materials Project"}, {"formula": "Al", "share_of_atoms": 0.333}], "energy_above_that_mixture_meV_per_atom": 87}, "structure": {"cell": {"a": 4.064, "b": 12.653, "c": 3.937}, "sites": [["Zr", "2a", 0, 0, 0], ["Al", "2c", 0.5, 0, 0.5], ["Al", "4i", 0, 0.3329, 0], ["Al", "4j", 0, 0.1724, 0.5]], "relaxed_in": "r²SCAN", "before_relaxation": {"source": "a calculated one from the Alexandria database", "space_group": "Cmmm", "cell": {"a": 4.08, "b": 12.82, "c": 3.948}, "sites": [["Zr", "2a", 0, 0, 0], ["Al", "2c", 0.5, 0, 0.5], ["Al", "4i", 0, 0.3346, 0], ["Al", "4j", 0, 0.1725, 0.5]]}}, "notes_on_the_results": {"notes": ["In a separate calculation of its elastic constants at 0 K, a strain lowered the structure's energy, so it came out mechanically unstable. These values are for it undistorted.", "No lower state came from starting with parallel or opposed spins."]}, "run_times": {"relaxation_and_ground_state": ["The learned potential PET-MAD, first guess at the structure, which DFT may not use (6 atoms): 19 s on 4 vCPUs (Intel Xeon).", "r²SCAN single point, 9 runs: from 5 s (6 atoms, 336 k-points, light settings) to 14 s (12 atoms, 168 k-points, spin-polarised, light settings) on 4 vCPUs (Intel Xeon), summing to 94 s.", "r²SCAN single point, 2 runs (12 atoms, spin-polarised, light settings): 4 s (168 k-points) and 7 s (192 k-points) on 16 vCPUs.", "r²SCAN relaxation (6 atoms, 378 k-points, 6 steps): 13 s on 4 vCPUs (Intel Xeon).", "r²SCAN relaxation (6 atoms, 864 k-points, 5 steps): 9 s on 16 vCPUs (Intel Xeon).", "r²SCAN single point with band energies (6 atoms, 448 k-points, bands at 352 k-points): 4 s on 16 vCPUs (AMD EPYC).", "Together these used 15 vCPU-minutes."]}}